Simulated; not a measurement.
{"formula": "Rb3BiPa2O9", "space_group": "P-3m1", "property": "effective masses", "method": {"name": "r²SCAN without spin–orbit coupling or phonons, as the bare bands' conductivity masses, averaged over each edge's carriers at 300 K", "program": "The DFT code and BoltzTraP2 26.3.1"}, "notes": ["A carrier's mass is the harmonic mean over directions.", "The distance to the next band is the least at one k-point, among the states within 0.1 eV of the edge.", "In reality an actinide's 5f bands are much changed by spin–orbit coupling and by correlation, which are left out, so the figures for any edge that is made of them are only a rough guide.", "The remaining notes are on the crystal's structure and ground state.", "Few compounds of Pa have been made, so a missing competing phase is likelier than usual.", "Where empty 5f levels set the gap, that in r²SCAN can be far narrower than a hybrid functional's, and we haven't tested it against measurement.", "With spin–orbit coupling a gap in r²SCAN is usually too narrow, so it needn't be nearer the real one than the gap without."], "caution": "Some of these results are doubtful; see the notes after them.", "values": {"electron_mass_mₑ": 8.7, "electron_masses_by_direction_mₑ": {"in the ab plane": 6.3, "along c": 36}, "electron_density_of_states_mass_mₑ": 10, "effective_density_of_conduction_states_at_300_K_per_cm3": 8.5e+20, "conduction_bottom_at": "K", "distance_to_the_next_conduction_band_eV": 1.36, "hole_mass_mₑ": 1.3, "hole_masses_by_direction_mₑ": {"in the ab plane": 1.5, "along c": 1.1}, "hole_density_of_states_mass_mₑ": 2.8, "effective_density_of_valence_states_at_300_K_per_cm3": 1.1e+20, "valence_top_at": "A", "distance_to_the_next_valence_band_eV": 0.0}, "structure": {"cell": {"a": 6.114, "c": 7.492}, "sites": [["Rb", "1a", 0, 0, 0], ["Rb", "2d", "1/3", "2/3", 0.3355], ["Bi", "1b", 0, 0, 0.5], ["Pa", "2d", "1/3", "2/3", 0.8283], ["O", "3e", 0.5, 0, 0], ["O", "6i", 0.1643, 0.8357, 0.6641]], "relaxed_in": "r²SCAN", "starting_structure": "a calculated one from the Alexandria database"}, "ground_state": {"method": "r²SCAN", "program": "dft", "energy_above_hull_meV_per_atom": 0, "magnetic_order": "none"}, "notes_on_the_results": {"notes": ["Two bands meet at the valence top, to within 5 meV."], "on_the_method": {"known_error": "We have no test on bands as narrow as its electrons', whose masses depend strongly on the functional, and whose real carriers often hop as small polarons."}}, "run_times": {"this_property": ["r²SCAN single point with band energies, 2 runs (15 atoms, 36 k-points): 14 s (bands at 43 k-points) and 16 s (bands at 38 k-points) on 4 vCPUs (Intel Xeon).", "r²SCAN single point with band energies, 4 runs (15 atoms, 36 k-points): from 24 s to 34 s (both of those: bands at 320 k-points) on 16 vCPUs (Intel Xeon), summing to 1.9 min.", "BoltzTraP2, band interpolation and Boltzmann transport (15 atoms, 6 bands, 530 irreducible k-points): 18 s on 4 vCPUs (AMD EPYC).", "Together these used 33 vCPU-minutes."]}}